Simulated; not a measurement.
{"film": "amorphous Hf₂Si₂O₅N₂", "gas": "H₂O", "method": "Plane-wave PAW DFT in VASP 6.6.1, at Γ, in fixed periodic cells with one neutral molecule or atom of the gas. The learned potential PET-MAD-S 1.6, with D3, proposed the sites and paths, and chose the optimiser's steps. Any structure here was then relaxed on r²SCAN+rVV10's own forces, with a cutoff of 400 eV and VASP's standard PAW datasets for most non-metals. Those settings also gave the vibrations, and leave multiple bonds such as N₂'s about 1% too long. Energies are single points at those structures, with more accurate datasets and a cutoff of 600 eV, in r²SCAN+rVV10, rev-vdW-DF2, PBE0-D3(BJ) and r²SCAN. The last lacks long-range dispersion, and any of them may prefer another site or path than the first's. Spin is assumed to be absent. Energies have no zero-point or thermal term, unless they say so.", "cells": "The film is modelled by 6 periodic cells, with no surface, which were chosen from 12 for a low energy, a wide gap and few dangling bonds. First the learned potential PET-MAD-S 1.6 quenched them from the melt at a median of about 70 K/ps, with springs to keep hot anions from pairing. r²SCAN, in an earlier build of our DFT code, then aged each by keeping whichever of over 100 local disturbances lowered it, and r²SCAN+rVV10 relaxed it to zero stress. This case tried 5 of them, with their atoms relaxed again in VASP.", "check_against_measurements": "This case has no verdict of its own. r²SCAN+rVV10's medians, with zero-point energy, were compared with measurements by marks that were set beforehand. Plain, melt-quenched amorphous SiO₂ passes, against silica glass. For He, Ne, H₂, O₂, Ar and N₂ the barriers to diffusion are off by 0.11 eV (14%) on average, and the permeabilities, at 200 to 1,000 °C, by a factor of 5. With Kr too, the permeabilities' activation energies are off by 0.16 eV (19%). Ar's barriers are too high, and O₂'s and N₂'s too low. SiO₂ of ordinary density that was built by bond switching is too open: its permeabilities are about 30 times too high, and their activation energies just miss their mark of 25%. A looser set of four barriers to diffusion, whose real films may differ from these cells, is off by 44%, and misses its mark of 35%. He's in amorphous ZrSiO₄ is within 1%, and water's is too low by under 10% in SiO₂ and by about a quarter in porous SiCOH, but H₂'s in hydrogenated carbon is six times too high. Against membranes that probably have pores or defects, with no mark, the activation energies of He and H₂ in SiC:H are six to eight times too high, and in the most methylated SiCOH, He's is about 20% too high and CO₂'s a third of the measured one. So a deposited film may pass a gas far more easily than these cells do.", "known_errors": "These are of the barrier to permeation in r²SCAN+rVV10, with percentages of the values' mean size. A case's cells scatter by 0.42 eV (37%) on average, as a standard deviation, so a median of five is itself rough. In cells of 22 films, nearly all of light elements, eight k-points or single points in a second code (our DFT code) each moved it by under 0.01 eV (under 1%) on average. Relaxing at the final settings moved it by 0.02 eV (1%), mostly through one cell that fell by a fifth. In the learned potential, eight copies of the cell with one molecule lowered it by 0.04 eV (3%) on average, and by up to 0.12 eV, in the 20 that converged. A harder search from another seed gave the same value, to 0.03 eV, in 24 of 28 cells, a lower one in two, a higher one in one, and no path in one. ", "film_alone": {"atoms_in_a_cell": {"Hf": 20, "N": 20, "O": 50, "Si": 20}, "density_g_per_cm3": 6.2, "median_gap_at_Γ_eV": {"r²SCAN+rVV10": 3.24, "rev-vdW-DF2": 2.83, "PBE0-D3(BJ)": 5.04, "r²SCAN": 3.29}}, "definitions": "A cell's path is the lowest that was found on which the gas can go on without end, in any one direction, through the periodic film. A window is a narrow place between two voids, and a top is a maximum of the energy along a path. The barrier to permeation is the highest top's energy minus the free gas's, and is negative where the whole path lies below that. The barrier to diffusion is that top's energy minus the cell's lowest site's, for a gas that has come to equilibrium among the sites. The gas has to stay whole, with no new covalent bond, though it may bind to a metal's ion, and H₂O, NH₃, HF and H₂ to any cation. Nothing here includes pinholes, cracks, grain boundaries, pores wider than a cell or transport after a reaction, any of which can carry far more in a real film. The potential searched the windows, dropping any hop in which the gas reacts, and it alone shows that a path joins up. DFT converged those of its tops that could be the highest, and their rivals, and then relaxed to both sides of the highest. A ring is a loop of the film's bonds at that top. The gas is followed in straight lines from the top to the minima on both sides, and may cross the smallest ring well before or after the top, which counts only if that ring is still whole. A larger ring is also named if one was found around the gas at the top. A top's lowest vibration is taken for the one along the path, and is left out. The gas's vibrations are harmonic, with the film held. One whose force constant is negative or under 0.05 eV/Å² is listed as soft, and is raised to that wherever it's used. The film's strain energy is that of its atoms as they stand, with the gas taken away, minus the relaxed film's. Two of the film's atoms count as bonded up to 0.33 Å beyond their covalent radii's sum, but not a metal to a metal, Si or Ge, nor two cations that only share an edge. A bond is listed as broken or made only if their distance also changes by more than 0.5 Å.", "cells_with_a_value": 4, "doubts": ["Some of these results are doubtful; see the notes after them."], "median_barrier_to_permeation_eV": {"r²SCAN+rVV10": 1.76, "rev-vdW-DF2": 1.86, "PBE0-D3(BJ)": 1.89, "r²SCAN": 2.05}, "methods_with_dispersion_agree_on_that": {"on_the_sign": true, "spread_eV": 0.13, "as_a_percent_of_r²SCAN+rVV10's": 7}, "median_barrier_to_diffusion_eV": {"r²SCAN+rVV10": 2.89, "rev-vdW-DF2": 2.75, "PBE0-D3(BJ)": 2.93, "r²SCAN": 2.91}, "r²SCAN+rVV10's_medians_with_the_gas's_zero-point_energy_eV": {"permeation": 1.9, "diffusion": 2.92}, "rough_permeability": {"about": "By transition-state theory at each cell's highest top alone: (kT/h) × (q_top/q_gas) × exp(−E/kT) × L²/(3V) ÷ RT. E is the barrier to permeation with no zero-point energy, L the path's repeat and V the cell's volume. q_top is the partition function of the gas's vibrations there, less the lowest, and q_gas the free ideal gas's in a unit volume, both from the bottoms of their wells. Every method takes r²SCAN+rVV10's vibrations. For a dilute gas, the flux through a film is this times the difference in pressure, divided by the thickness. It leaves out other paths and tops, tunnelling, the film's own motion and any change in the film on heating. It's therefore uncertain by a power of ten at best, and by many where the barrier is high, the film is cold or the cells differ. At 25 °C the median cell's lowest site would be half full at about 1e-5 Pa, above which the gas isn't dilute and this may not hold.", "median_log10_of_mol_per_m_s_Pa": {"25 °C": {"r²SCAN+rVV10": -47.5, "rev-vdW-DF2": -49.3, "PBE0-D3(BJ)": -49.8, "r²SCAN": -52.5}, "200 °C": {"r²SCAN+rVV10": -36.0, "rev-vdW-DF2": -37.1, "PBE0-D3(BJ)": -37.4, "r²SCAN": -39.1}, "400 °C": {"r²SCAN+rVV10": -30.2, "rev-vdW-DF2": -30.9, "PBE0-D3(BJ)": -31.2, "r²SCAN": -32.4}, "900 °C": {"r²SCAN+rVV10": -24.2, "rev-vdW-DF2": -24.6, "PBE0-D3(BJ)": -24.7, "r²SCAN": -25.4}}, "r²SCAN+rVV10's_in_each_cell": {"25 °C": [-53.6, -63.6, -33.1, -41.5], "200 °C": [-39.9, -46.3, -27.0, -32.2], "400 °C": [-32.9, -37.5, -23.8, -27.5], "900 °C": [-25.8, -28.6, -20.5, -22.6]}}, "by_cell": {"cell 1": {"search": "The potential tried 72 windows and relaxed 41 hops among 40 sites, in 33,944 force calls. The path repeats after 10.9 Å. DFT was run at 4 of its 12 tops, and at 7 of rival paths.", "highest_top": {"energy_above_the_free_gas_eV": {"r²SCAN+rVV10": 2.13, "rev-vdW-DF2": 2.19, "PBE0-D3(BJ)": 2.28, "r²SCAN": 2.43}, "r²SCAN+rVV10": {"it_is": "a converged saddle", "zero-point_energy_above_the_free_gas's_eV": 0.13, "gas's_wavenumbers_per_cm": [410, 490, 620, 960, 1010, 1430, 3180, 3260], "gas's_bonds_Å": [0.992, 0.997], "nearest_contacts_Å": "H···O 1.79, H···O 1.90, H···O 1.93, O···Hf 2.15, H···O 2.22, O···Hf 2.28", "gas's_Bader_charge": 0.03, "from_its_centre_to_the_untouched_film's_nearest_atom_Å": 1.18, "film's_largest_move_Å": "Hf 1.29", "film's_strain_energy_eV": 3.54, "film's_bonds_changed": {"broken": {"Hf–N": 1, "Hf–O": 4}, "made": {"Hf–O": 1}}, "gas's_atoms_from_its_centre_Å": "O -0.01 0.02 -0.06; H -0.09 -0.92 0.27; H 0.24 0.61 0.70", "film's_atoms_within_4_Å_of_that_centre": "Hf 1.57 0.04 -1.51; O 0.46 -0.61 2.13; Hf -1.77 0.81 -1.28; O -0.01 0.86 -2.29; O -2.40 -0.47 0.60; O 1.36 -1.92 -1.07; O 0.51 2.27 1.32; O -0.85 -2.61 0.80; N -1.98 2.31 0.07; Hf -1.52 -1.45 2.26; O 2.31 1.84 -0.99; N 3.28 -0.11 0.34; Si -1.02 3.03 1.23; Si 1.58 -1.78 2.49; Hf 0.19 1.52 3.36; Si 0.97 -3.49 -1.39; N -2.85 -0.43 -2.66; N 2.38 -2.82 1.41"}}, "barrier_to_diffusion_eV": {"r²SCAN+rVV10": 3.03, "rev-vdW-DF2": 2.87, "PBE0-D3(BJ)": 3.11, "r²SCAN": 3.05}}, "cell 2": {"search": "The potential tried 71 windows and relaxed 61 hops among 48 sites, in 46,925 force calls. The path repeats after 11.1 Å. DFT was run at 2 of its 7 tops, and at 13 of rival paths.", "highest_top": {"energy_above_the_free_gas_eV": {"r²SCAN+rVV10": 2.75, "rev-vdW-DF2": 2.65, "PBE0-D3(BJ)": 2.88, "r²SCAN": 3.05}, "r²SCAN+rVV10": {"it_is": "a converged saddle", "zero-point_energy_above_the_free_gas's_eV": 0.08, "gas's_wavenumbers_per_cm": [540, 620, 870, 1210, 1370, 1550, 2080, 2440], "gas's_bonds_Å": [1.045, 1.057], "nearest_contacts_Å": "H···O 1.40, H···O 1.43, O···Si 1.84, H···O 2.13, H···Si 2.24, H···Si 2.28", "gas's_Bader_charge": -0.1, "from_its_centre_to_the_untouched_film's_nearest_atom_Å": 1.69, "film's_largest_move_Å": "O 1.04", "film's_strain_energy_eV": 3.55, "part_of_that_which_stays_once_the_film_is_relaxed_without_the_gas_eV": 0.49, "film's_bonds_changed": {"broken": {"Hf–O": 1}, "made": {"Hf–O": 2}}, "gas's_atoms_from_its_centre_Å": "O -0.03 0.07 -0.01; H 0.26 -0.66 -0.69; H 0.19 -0.50 0.85", "film's_atoms_within_4_Å_of_that_centre": "Si -1.85 0.18 0.20; O -1.56 -1.64 -0.20; O 0.16 -1.61 1.71; N -1.34 1.72 0.92; O 1.73 1.13 -1.16; O 1.10 -1.57 -1.42; Hf 0.30 2.36 -0.23; Si 2.23 -0.34 -1.72; N -2.64 0.39 -1.27; Si -1.08 -2.56 1.12; O 2.61 -0.72 1.55; O -0.71 2.32 -2.02; Si 1.47 -1.15 2.61; O -1.06 0.04 -3.30; N -3.22 0.00 1.32; O 0.95 0.15 3.36; Hf -2.34 -1.50 -2.44; Hf 0.46 1.37 -3.48; Si 0.72 -2.93 -2.37; Hf -2.27 1.65 2.66; O 3.65 -0.73 -1.06; N 2.03 0.03 -3.34"}}, "barrier_to_diffusion_eV": {"r²SCAN+rVV10": 4.59, "rev-vdW-DF2": 4.28, "PBE0-D3(BJ)": 4.55, "r²SCAN": 4.6}}, "cell 3": {"search": "The potential tried 73 windows and relaxed 103 hops among 56 sites, in 53,702 force calls. The path repeats after 11.2 Å. DFT was run at 2 of its 7 tops, and at 1 of rival paths.", "highest_top": {"energy_above_the_free_gas_eV": {"r²SCAN+rVV10": 0.92, "rev-vdW-DF2": 1.21, "PBE0-D3(BJ)": 0.89, "r²SCAN": 1.16}, "r²SCAN+rVV10": {"it_is": "a converged saddle", "zero-point_energy_above_the_free_gas's_eV": 0.12, "gas's_wavenumbers_per_cm": [370, 530, 600, 740, 1020, 1520, 3250, 3260], "gas's_bonds_Å": [0.985, 0.988], "nearest_contacts_Å": "H···O 1.38, H···O 1.63, H···Si 2.18, O···Hf 2.18, O···O 2.28, H···O 2.34", "gas's_Bader_charge": -0.01, "from_its_centre_to_the_untouched_film's_nearest_atom_Å": 1.72, "film's_largest_move_Å": "O 0.62", "film's_strain_energy_eV": 1.58, "film's_bonds_changed": "none", "gas's_atoms_from_its_centre_Å": "O -0.05 0.00 0.03; H 0.61 -0.73 0.12; H 0.15 0.69 -0.64", "film's_atoms_within_4_Å_of_that_centre": "Hf -0.75 1.00 1.84; O 0.14 1.86 -1.37; O -1.30 -1.04 1.63; O 1.42 -2.04 0.67; O 1.06 -0.01 2.39; O 0.54 -0.21 -2.76; O -1.84 2.23 0.44; Si 1.17 1.27 -2.48; O 0.58 2.50 1.76; Si -1.17 2.83 -0.98; Hf 0.55 -1.95 2.51; O 2.24 2.61 0.05; Si 0.11 -1.76 -3.04; N 0.65 -2.89 -1.88; Hf 2.43 1.52 2.05; Si 1.63 -3.12 -0.48; Si -2.30 -2.27 1.95; N 2.88 1.27 -2.15; Si 3.46 1.83 -0.62"}}, "barrier_to_diffusion_eV": {"r²SCAN+rVV10": 1.81, "rev-vdW-DF2": 1.98, "PBE0-D3(BJ)": 1.69, "r²SCAN": 1.8}, "the_step_across_that_top_in_r²SCAN+rVV10": {"gas's_move_Å": 3.4, "film's_largest_move_Å": 0.6, "smallest_ring_found_that_the_gas_passes_through": "Hf₂Si₄NO₅", "top_above_the_minima_on_its_two_sides,_at_the_relaxations'_settings_eV": [0.41, 1.83]}}, "cell 4": {"search": "The potential tried 71 windows and relaxed 82 hops among 51 sites, in 52,022 force calls. The path repeats after 10.9 Å. DFT was run at 2 of its 8 tops, and at 1 of rival paths.", "highest_top": {"energy_above_the_free_gas_eV": {"r²SCAN+rVV10": 1.39, "rev-vdW-DF2": 1.53, "PBE0-D3(BJ)": 1.5, "r²SCAN": 1.67}, "r²SCAN+rVV10": {"it_is": "a converged saddle", "zero-point_energy_above_the_free_gas's_eV": 0.15, "gas's_wavenumbers_per_cm": [360, 460, 540, 810, 1110, 1620, 3100, 3710], "gas's_bonds_Å": [0.968, 0.994], "nearest_contacts_Å": "H···O 1.45, H···O 1.93, H···O 1.96, H···Si 2.13, H···O 2.18, H···Si 2.20", "gas's_Bader_charge": -0.04, "from_its_centre_to_the_untouched_film's_nearest_atom_Å": 1.84, "film's_largest_move_Å": "N 0.64", "film's_strain_energy_eV": 1.07, "film's_bonds_changed": "none", "gas's_atoms_from_its_centre_Å": "O 0.04 -0.01 0.05; H -0.60 0.73 -0.10; H -0.04 -0.51 -0.77", "film's_atoms_within_4_Å_of_that_centre": "Hf -0.53 -0.90 1.99; O -1.29 1.95 -0.49; O -0.58 1.23 2.03; N 0.44 -2.34 0.65; O -0.04 0.42 -2.46; O -1.67 -1.48 -1.28; O 1.50 -0.39 2.17; Si -0.25 1.93 -1.83; Si -0.99 -2.55 -0.18; Hf 2.32 -1.61 0.78; Si -1.31 2.39 1.15; O 2.72 -0.88 -0.97; O 1.09 2.70 -1.42; O 1.88 2.48 1.03; Hf 1.88 -0.75 -2.71; O -2.09 -2.50 1.02; Hf 1.63 1.58 2.71; O 0.42 -2.26 -2.71; O -3.60 -0.28 0.55; Hf -1.25 -1.29 -3.43; O -2.48 -0.87 2.91; Si 1.98 3.46 -0.25"}}, "barrier_to_diffusion_eV": {"r²SCAN+rVV10": 2.74, "rev-vdW-DF2": 2.62, "PBE0-D3(BJ)": 2.75, "r²SCAN": 2.76}, "the_step_across_that_top_in_r²SCAN+rVV10": {"gas's_move_Å": 3.4, "film's_largest_move_Å": 0.7, "smallest_ring_found_that_the_gas_passes_through": "Hf₃Si₂NO₄", "top_above_the_minima_on_its_two_sides,_at_the_relaxations'_settings_eV": [1.01, 1.36]}}}, "notes_on_the_results": {"doubts": ["The gas broke up or bonded to the film in 189 of the learned potential's 1070 relaxations to a site, and in r²SCAN+rVV10's runs at 10 of 52 sites and tops. Those runs are left out. Many starts force it into tight places, so that share isn't a likelihood. Such a reaction could hold it more tightly, or carry it through in another form. A path also has to go round any hop in which it reacts, which can make the barrier far higher.", "There is no value in cell 5. r²SCAN+rVV10 was run at 5 of the proposed tops, which left no path whose highest top it had converged. The gas reacted at 4.", "A cell with no path may be one of the higher ones, which would leave the medians too low.", "In r²SCAN+rVV10 the gas reacts with the film on its way down from cell 1's highest top. That top is still counted, but the gas wouldn't stay whole on that path.", "In r²SCAN+rVV10 the gas reacts with the film on its way down from cell 2's highest top. That top is still counted, but the gas wouldn't stay whole on that path.", "In cell 2, r²SCAN+rVV10 failed at 1 of the proposed tops, which the path then had to avoid, so it may be too high.", "The search in cell 2 stopped at its limit, so a lower path is more likely to have been missed there."]}, "run_times": ["r²SCAN+rVV10 relaxation and vibrations of the free gas, in VASP (3 atoms): 507 s on 16 vCPUs (Intel Xeon).", "single points in r²SCAN+rVV10, then rev-vdW-DF2, then r²SCAN, then PBE0-D3(BJ), in VASP, 15 runs (3 to 113 atoms): 158 to 3,243 s each on 16 vCPUs (AMD EPYC, Intel Xeon).", "r²SCAN+rVV10 relaxation of the film alone, in VASP, 11 runs (110 atoms): 228 to 1,815 s each on 16 vCPUs (AMD EPYC, Intel Xeon).", "the search for sites and paths with the learned potential PET-MAD-S 1.6, 5 runs (113 atoms): 3,109 to 10,679 s each on 16 vCPUs (AMD EPYC, Intel Xeon).", "r²SCAN+rVV10 relaxation of the gas at a site, in VASP, 15 runs (113 atoms): 219 to 816 s each on 16 vCPUs (AMD EPYC, Intel Xeon).", "r²SCAN+rVV10 search for the saddle at a top, in VASP, 37 runs (113 atoms): 341 to 3,061 s each on 16 vCPUs (AMD EPYC, Intel Xeon).", "r²SCAN+rVV10 relaxations from both sides of the highest top, in VASP, 4 runs (113 atoms): 1,187 to 1,992 s each on 16 vCPUs (AMD EPYC, Intel Xeon).", "single points in r²SCAN+rVV10, in VASP, 9 runs (110 atoms): 321 to 1,355 s each on 16 vCPUs (AMD EPYC, Intel Xeon).", "r²SCAN+rVV10 vibrations of the gas in the held film, in VASP, 9 runs (113 atoms): 1,190 to 3,787 s each on 16 vCPUs (AMD EPYC, Intel Xeon)."]}